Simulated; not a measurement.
{"formula": "ScZr2In3", "space_group": "Cmmm", "property": "magnetic ground state among collinear orders", "method": {"name": "r²SCAN", "program": "dft", "known_error": "On metals with no moment on V to Ni or in an f shell in our tests, it told rightly whether a magnet has a net moment or is an antiferromagnet in 4 of 7, gave moments to 7 of 18 that have no magnetic order, and made weak magnets' moments several times too large. Its competing phases and elements may have used any of our builds. Put on one zero, their energies agreed within 0.13 meV per atom in nine of ten, but about one magnetic run in fifty ended in another state."}, "notes": ["The moments are spins alone, and a site's is that within a sphere whose radius is about 0.4 of its atom's shortest bond."], "caution": "Some of these results are doubtful; see the notes after them.", "structure": {"cell": {"a": 4.452, "b": 13.44, "c": 4.422}, "sites": [["Sc", "2a", 0, 0, 0], ["Zr", "4i", 0, 0.3336, 0], ["In", "2c", 0.5, 0, 0.5], ["In", "4j", 0, 0.1669, 0.5]], "relaxed_in": "r²SCAN", "starting_structure": "a calculated one from the Alexandria database"}, "values": {"magnetic_order": "antiferromagnetic", "kind_of_order_is_decided_in_this_method": true, "net_moment_μB_per_formula_unit": 0.0, "site_moments_μB": {"Sc": [0.4, -0.4], "Zr": [0.31, -0.31]}, "list_of_orders": [{"order": "the ground state's order (spins opposed in all of the Zr–Zr pairs at 3.16 Å, none of the Sc–Sc pairs at 4.40 Å and none of the Zr–Zr pairs at 4.40 Å)", "energy_meV_per_magnetic_atom": -9.4}, {"order": "spins opposed in all of the Zr–Zr pairs at 3.16 Å, all of the Sc–Sc pairs at 4.40 Å and all of the Zr–Zr pairs at 4.40 Å", "energy_meV_per_magnetic_atom": -5.4}, {"order": "spins opposed in half of the Zr–Zr pairs at 3.16 Å, none of the Sc–Sc pairs at 4.40 Å and none of the Zr–Zr pairs at 4.40 Å (0.3 μB on Sc and 0.2 μB on only half of the Zr)", "energy_meV_per_magnetic_atom": -0.5}, {"order": "parallel spins (0.2 μB on Sc and 0.1 μB on Zr)", "energy_meV_per_magnetic_atom": 0}]}, "ground_state": {"method": "r²SCAN", "program": "dft", "energy_above_hull_meV_per_atom": 13}, "notes_on_the_results": {"notes": ["By their coarse meshes of k-points, the list's energies can be several meV off.", "Another structure of this formula, one from Alexandria in space group Cmmm too but with its atoms arranged differently, lies 7 meV per atom below the crystal.", "Spins are opposed in all of the Zr–Zr pairs at 3.16 Å and in none of the Sc–Sc pairs at 4.42 Å. The spins form (010) layers 2.2 Å apart, three up and three down. DFT often gives a metal weak moments that the real one lacks, so this one's may not be real.", "This is the lowest state found from seven collinear starts. The list's distances and energies, per Sc or Zr atom, are from rougher runs with fewer k-points, on the structure relaxed from parallel spins. With the two compared states relaxed and with the full k-points, this state lies 10.5 meV per Sc or Zr atom below parallel spins. The list leaves out further states, from +0.1 up."]}}